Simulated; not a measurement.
{"formula": "Na3Ce2ScSe6", "space_group": "C2/m", "property": "effective masses", "method": {"name": "r²SCAN+rVV10 without spin–orbit coupling or phonons, as the bare bands' conductivity masses, averaged over each edge's carriers at 300 K", "program": "The DFT code and BoltzTraP2 26.3.1", "known_error": "We have no test on magnets or on bands as narrow as its holes', whose masses depend strongly on the functional, and whose real carriers often hop as small polarons."}, "notes": ["A carrier's mass is the harmonic mean over directions.", "The distance to the next band is the least at one k-point, among the states within 0.1 eV of the edge.", "The moments are held in their order, which a real crystal may have lost at 300 K. Another order, even of nearly the same energy, can halve or double a heavy mass.", "Values are capped at 50 mₑ. A heavier mass is only rough, and the interpolation's noise can make it far too light.", "Coordinates of k are in the reciprocal axes of the conventional cell.", "The remaining notes are on the crystal's structure and ground state.", "r²SCAN leaves the 4f electron of trivalent Ce at the Fermi level, which can make an insulator a metal. A partly filled 4f shell has several states in r²SCAN, and a calculation can end in one that is up to 0.1 eV per atom above the lowest.", "Beside the open 4f shell of trivalent Ce, Eu or Yb, the gap in r²SCAN+rVV10 usually opens at the 4f levels, and was 4 to 8 times too narrow in our tests on five oxides.", "r²SCAN+rVV10 can choose the wrong magnetic order, or give one to a crystal that really has none."], "caution": "Some of these results are doubtful; see the notes after them.", "structure": {"cell": {"a": 7.232, "b": 12.534, "c": 7.259, "beta": 109.51}, "sites": [["Na", "2a", 0, 0, 0], ["Na", "4g", 0, 0.3312, 0], ["Ce", "4h", 0, 0.1664, 0.5], ["Sc", "2d", 0, 0.5, 0.5], ["Se", "4i", 0.2658, 0, 0.7317], ["Se", "8j", 0.2345, 0.3435, 0.734]], "relaxed_in": "r²SCAN+rVV10", "starting_structure": "a calculated one from the Alexandria database"}, "values": {"electron_mass_mₑ": 0.92, "electron_masses_by_direction_mₑ": {"at 7° from [10−1]": 1.2, "across that direction": 0.83}, "electron_density_of_states_mass_mₑ": 1.3, "effective_density_of_conduction_states_at_300_K_per_cm3": 3.9e+19, "conduction_bottom_at": "zone-boundary point k = (0, 1, 0)", "distance_to_the_next_conduction_band_of_its_spin_eV": 0.16, "hole_mass_mₑ": "over 50", "hole_masses_by_direction_mₑ": {"at 14° from c": "over 50", "along b": "over 50", "at 14° from the normal to the bc plane": "over 50"}, "hole_density_of_states_mass_mₑ": 35, "effective_density_of_valence_states_at_300_K_per_cm3": 5.2e+21, "valence_top_at": "Γ", "distance_to_the_next_valence_band_of_its_spin_eV": 1.52}, "ground_state": {"method": "r²SCAN+rVV10", "program": "dft", "energy_above_hull_meV_per_atom": 20, "magnetic_order": "antiferromagnetic", "kind_of_order_is_decided_in_this_method": false}, "notes_on_the_results": {"notes": ["The valence band comes within 0.02 eV of its top at the zone-boundary point k = (0, 1, 0) too.", "Holes, whose edge lies at Γ: 610 mₑ at 14° from c, 1200 along b and 1300 at 14° from the normal to the bc plane, with a harmonic mean of 920. Their band comes within 0.02 eV of that edge at the zone-boundary point k = (0, 1, 0), where the gap counts as direct. Their density-of-states mass, with all bands and valleys, is 34.9 mₑ. At the edge's own wavevector, the next band of its spin lies 1.52 eV lower. Among the states within 0.1 eV of the edge, that vertical distance is no smaller.", "HSE06 puts a band edge in another valley, so the masses may differ from these.", "The gap of these bands, 0.73 eV, is well under HSE06's, 2.70, so their edges may be other states than the real ones, or have other shapes.", "The conduction band may be cerium's 4f, which r²SCAN misplaces.", "The remaining notes are on the crystal's structure and ground state.", "The magnetic order is undecided, since the lowest states are too close to rank with confidence.", "The gap depends on the order: in r²SCAN+rVV10 and on the same k-points, another state, with a net moment of 2.0 μB per formula unit, has a gap that is 0.10 eV narrower."]}, "run_times": {"this_property": ["r²SCAN+rVV10 single point with band energies, 5 runs (12 atoms, 5×5×5 k-mesh, spin-polarised): from 51 s (bands at 63 k-points) to 5.6 min (bands at 320 k-points) on 16 vCPUs, summing to 21 min.", "BoltzTraP2, band interpolation and Boltzmann transport (12 atoms, 12 bands, 556 irreducible k-points): 7 s on 4 vCPUs (AMD EPYC).", "Together these used 5.6 vCPU-hours."]}}